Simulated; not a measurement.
{"formula": "Ni2VAl", "space_group": "Fm-3m", "property": "relaxed structure and formation energy", "method": {"name": "r²SCAN", "program": "dft", "known_error": "On alloys and other crystals with few anions or none in our tests, it missed measured formation enthalpies by 0.05 eV per atom and volumes by 1.5% on average."}, "notes": ["A learned potential took the relaxation's first steps, and DFT finished it. No distortion of lower symmetry was looked for, except any that an order of spins or orbitals brings, so the crystal may be unstable against one.", "The hull is built from a list of measured and predicted phases of these elements, in the same method. Most of those were relaxed by a learned potential and then loosely by DFT, which in a few left the potential's cell as it was.", "In our tests the cohesive energies of 22 transition metals missed by 0.4 eV per atom on average, and a compound carries its elements' errors in proportion.", "The states at the Fermi level are averaged over about 0.1 eV.", "Our list of phases has no other structure of this formula, so none was compared."], "structure": {"cell": {"a": 5.748}, "sites": [["Ni", "8c", 0.25, 0.25, 0.25], ["V", "4a", 0, 0, 0], ["Al", "4b", 0.5, 0.5, 0.5]], "relaxed_in": "r²SCAN", "before_relaxation": {"source": "a calculated one from the Materials Project", "space_group": "Fm-3m", "cell": {"a": 5.793}, "sites": [["Ni", "8c", 0.25, 0.25, 0.25], ["V", "4a", 0, 0, 0], ["Al", "4b", 0.5, 0.5, 0.5]]}}, "values": {"formation_energy_eV_per_atom": -0.401, "energy_above_hull_meV_per_atom": 40, "cohesive_energy_eV_per_atom": 4.79, "band_gap_eV": 0.0, "states_at_fermi_level_per_eV_per_atom": 0.76, "unenhanced_sommerfeld_coefficient_mJ_per_K2_per_mol_of_atoms": 1.79, "density_g_per_cm3": 6.83, "volume_Å3_per_atom": 11.87, "magnetic_order": "none", "list_of_orders": [{"order": "no moments", "energy_meV_per_magnetic_atom": 0}, {"order": "spins opposed in half of the V–V pairs at 4.06 Å (0.4 μB on V)", "energy_meV_per_magnetic_atom": 0.1}], "dimensions_of_bonding": 3, "is_polar": false, "nearest_neighbours_Å": {"Ni–Al": 2.49, "Ni–V": 2.49}, "neighbours": {"Ni": "4 Al at 2.49 Å, 4 V at 2.49 Å and 6 Ni at 2.87 Å", "V": "8 Ni at 2.49 Å and 6 Al at 2.87 Å", "Al": "8 Ni at 2.49 Å and 6 V at 2.87 Å"}, "lowest_mixture_of_other_formulas": [{"formula": "NiAl", "space_group": "Pm-3m", "share_of_atoms": 0.5, "formation_energy_eV_per_atom": -0.676, "structure_is_from": "the Materials Project"}, {"formula": "V3Ni2", "space_group": "P2/m", "share_of_atoms": 0.312, "formation_energy_eV_per_atom": -0.192, "structure_is_from": "the Materials Project"}, {"formula": "VNi2", "space_group": "Immm", "share_of_atoms": 0.188, "formation_energy_eV_per_atom": -0.226, "structure_is_from": "the Materials Project"}], "energy_above_that_mixture_meV_per_atom": 40}, "measured": ["Measured: Sommerfeld coefficient 3.542 mJ/(K²·mol of atoms) (Heusler).", "Measured: band gap 0 eV (Heusler, a metal, no gap)."], "notes_on_the_results": {"notes": ["The formation energy is relative to ferromagnetic fcc Ni, bcc V and fcc Al.", "The relaxed crystal is itself among the listed phases, one from the Materials Project, and the Materials Project or the COD lists a sample in its space group.", "No state is clearly lower than this one, of those found from seven collinear starts. The list's distances and energies, per V, are from rougher runs with fewer k-points, on the structure relaxed from parallel spins."]}, "run_times": {"relaxation_and_ground_state": ["r²SCAN single point, 13 runs: from 2 s (4 atoms, 9×9×9 k-mesh, light settings) to 37 s (8 atoms, 432 k-points, spin-polarised, light settings) on 4 vCPUs (AMD EPYC), summing to 3.0 min.", "r²SCAN single point, 2 runs (8 atoms, 2,048 k-points, spin-polarised): 32 to 48 s each on 16 vCPUs (AMD EPYC).", "r²SCAN relaxation, 3 runs (4 atoms): from 10 s (16×16×16 k-mesh, 3 steps) to 38 s (9×9×9 k-mesh, spin-polarised, 4 steps) on 4 vCPUs (AMD EPYC), summing to 77 s.", "r²SCAN single point with band energies (4 atoms, 1,024 k-points, bands at 145 k-points): 3 s on 4 vCPUs (AMD EPYC).", "Together these used 38 vCPU-minutes."]}}